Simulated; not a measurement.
{"formula": "V3Mo3Ru", "space_group": "P2_1/m", "property": "orbital make-up of the electronic states", "method": {"name": "r²SCAN, with Löwdin's projections of the states", "program": "our DFT code", "known_error": "In our tests on 61 crystals, our DFT code and VASP agreed within 0.05 eV on a centre and 1 point on a share nine times in ten, but another choice of orbitals often changes a share by 10 to 60% of itself, and typically moves a centre by 0.1 eV, or by 0.3 for an early metal's d and 0.7 for a metal's p."}, "notes": ["Our DFT code projects the states on free atoms' orbitals, made orthogonal by Löwdin's method, and our own script averages over energy, so counts and shares are approximate.", "A shell's centre is the mean energy of the middle 80% of its filled states, over all its element's atoms, and its marks are the means around their 10% and 90% points. Its count includes its share of the bonds, so a formally empty shell has one too.", "Energies are from the Fermi level, and states are counted down to −12 eV, or −17 for V 3d and Mo 4d. A shell may have gaps between its marks, so its centre is a mean and needn't be a level. Weight in a distant band can pull a mark far out, and the centre too.", "Densities of states are of both spins, and are converged to about 5%, except beside narrow peaks and in dips. Those at the Fermi level are averaged over about 0.1 eV, so beside a steep edge they take in its tail.", "The rest of the states lies in shells that aren't named, such as most elements' outer s, or in no orbital, as between the atoms. Most metals' empty p shells aren't projected on, so their neighbours' counts and shares take in part of that weight."], "structure": {"cell": {"a": 6.677, "b": 4.303, "c": 7.5, "beta": 112.12}, "sites": [["V", "2e", 0.0708, 0.25, 0.1098], ["V", "2e", 0.3537, 0.25, 0.5336], ["V", "2e", 0.9273, 0.25, 0.3954], ["Mo", "2e", 0.2091, 0.25, 0.8161], ["Mo", "2e", 0.4984, 0.25, 0.2555], ["Mo", "2e", 0.6495, 0.25, 0.9659], ["Ru", "2e", 0.7862, 0.25, 0.6735]], "relaxed_in": "r²SCAN", "starting_structure": "a calculated one from the Alexandria database"}, "values": {"filled_shells": {"V 3d": {"electrons_per_atom": 3.9, "centre_eV": -1.97, "lower_mark_eV": -4.1, "upper_mark_eV": -0.6}, "Mo 4d": {"electrons_per_atom": 5.3, "centre_eV": -2.81, "lower_mark_eV": -4.6, "upper_mark_eV": -1.0}, "Ru 4d": {"electrons_per_atom": 7.2, "centre_eV": -3.37, "lower_mark_eV": -4.7, "upper_mark_eV": -1.6}}, "states_at_the_fermi_level_per_eV_per_atom": 0.53, "mean_states_per_eV_per_atom_in_ranges_from_the_fermi_level": {"−1.5 to 0 eV": 0.96, "−0.3 to 0 eV": 0.55, "0 to 0.3 eV": 0.59, "0 to 1.5 eV": 1.08}, "shares_at_the_fermi_level_percent": {"V 3d": 49, "Mo 4d": 28, "Ru 4d": 9, "the rest": 14}, "states_at_the_fermi_level_per_eV_per_atom_of_its_element": {"V 3d": 0.61, "Mo 4d": 0.34, "Ru 4d": 0.33}}, "ground_state": {"method": "r²SCAN", "program": "our DFT code", "energy_above_hull_meV_per_atom": 52, "magnetic_order": "none"}, "notes_on_the_results": {"notes": ["Within 1.5 eV of the Fermi level the density of states, per eV and atom and averaged over about 0.1 eV, is highest (1.47) at +0.95 eV. Within 1.5 eV of the Fermi level it is lowest (0.53) at the Fermi level."]}, "run_times": {"this_property": ["Our DFT code, r²SCAN single point with density of states (14 atoms, 240 k-points, 1,650-point k-mesh for the density of states): 68 s on 16 vCPUs (AMD EPYC)."]}}